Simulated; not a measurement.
{"formula": "K4CeTb3S8", "space_group": "R-3m", "property": "refractive index and optical absorption", "method": {"name": "r²SCAN+rVV10 by independent particles, moved to HSE06's gap, without excitons, local fields, phonons or spin–orbit coupling", "program": "our DFT code", "known_error": "We have no test on magnets or with 4f electrons held in the core, and in our tests on 54 other crystals with direct gaps over 1.2 eV, it missed the refractive index measured below the gap by 3% on average."}, "notes": ["Spin–orbit coupling, which is left out, splits a partly filled f shell, and may change the gap and this spectrum markedly.", "The onsets share the error of HSE06's gap. We have no test on such magnets, and in our tests on 44 magnetic insulators of 3d metals HSE06 missed the measured gap by 0.7 eV on average.", "The remaining notes are on the crystal's structure and ground state.", "Tb is calculated as trivalent, with its 4f electrons held in the core, so their moment and levels are left out. Its PAW file is pslibrary's, regenerated with an added f projector that was set by agreement with VASP.", "r²SCAN leaves the 4f electron of trivalent Ce at the Fermi level, which can make an insulator a metal. A partly filled 4f shell has several states in r²SCAN, and a calculation can end in one that is up to 0.1 eV per atom above the lowest.", "Beside the open 4f shell of trivalent Ce, Eu or Yb, the gap in r²SCAN+rVV10 usually opens at the 4f levels, and was 4 to 8 times too narrow in our tests on five oxides.", "r²SCAN+rVV10 can choose the wrong magnetic order, or give one to a crystal that really has none."], "caution": "Some of these results are doubtful; see the notes after them.", "values": {"refractive_index_at_long_wavelengths": 2.01, "electronic_permittivity": 4.04, "refractive_index_at_589_nm": 2.06, "refractive_index_at_589_nm_by_polarisation": {"across c": 2.1, "along c": 1.99}, "birefringence_at_long_wavelengths": 0.09, "birefringence_at_589_nm": 0.103, "abbe_number": 26, "onset_of_direct_absorption_at_1_per_μm_eV": 3.15, "onset_above_band_gap_eV": 0.34, "onset_of_direct_absorption_at_10_per_μm_eV": 5.46, "direct_absorption_at_589_nm_per_μm": 0, "efficiency_of_an_ideal_solar_cell_0.5_μm_thick_by_direct_absorption_percent": 2.9}, "structure": {"cell": {"a": 8.166, "c": 21.801}, "sites": [["K", "3a", 0, 0, 0], ["K", "9e", 0.5, 0, 0], ["Ce", "3b", 0, 0, 0.5], ["Tb", "9d", 0.5, 0, 0.5], ["S", "6c", 0, 0, 0.2348], ["S", "18h", 0.1627, 0.8373, 0.0977]], "relaxed_in": "r²SCAN+rVV10", "starting_structure": "a calculated one from the Alexandria database"}, "ground_state": {"method": "r²SCAN+rVV10", "program": "our DFT code", "energy_above_hull_meV_per_atom": 4, "magnetic_order_without_the_4f_moments_of_Tb": "ferromagnetic", "kind_of_order_is_decided_in_this_method": false}, "notes_on_the_results": {"notes": ["Every transition is moved up by 2.15 eV, which makes the least direct gap 2.81 eV, as in HSE06. That is also its band gap. The calculated cell is nearly 4 copies of a smaller one, whose bands it folds together, so the least direct gap here may be an indirect gap of that smaller cell.", "The transition across r²SCAN+rVV10's least direct gap, at Γ in this cell's folded zone, is weak: its Kane energy 2|p|²/m is 0.03 eV, as a mean over polarisations (0.05 across c and 0.00 along c). That is summed over the 2 transitions within about 0.03 eV of the lowest. The first transition at that point whose mean Kane energy is 1 eV or more lies 2.47 eV higher.", "Direct absorption that is under 1 per μm, but can still matter in a thick piece, begins at the least direct gap of 2.81 eV.", "Some polarisation reaches 1 per μm at 3.12 eV, but from 4.26 to 5.26 eV none does, and only at 5.30 eV do they all. By axis, it is first reached at 3.12 eV across c and 5.30 eV along c. In between, the strongest absorption falls back to 0.21 per μm, at 4.79 eV.", "Up to 10 eV, the mean ε₂, smoothed by 0.1 eV, has peaks of 6.2 at 6.2 eV, 7.7 at 9.0 eV and 7.2 at 9.8 eV.", "Sunlight (AM1.5G) offers 3.0 mA/cm² above the band gap of 2.81 eV, of which a film 500 nm thick on a mirror, with no reflection at its front, absorbs 1.3. With only the radiative loss of a perfect absorber with that gap, a film's efficiency would be 2.9%. That is as uncertain as the absorption near the edge.", "The shift exceeds the gap that it corrects, so the strength of the absorption near the edge is uncertain. Where that absorption is strong, the index is uncertain too, even at long wavelengths. In a magnet one shift for all transitions is crude, and those within an ion's own shell, which colour many such crystals, are missing. The 4f electrons of Tb are held in the core, so every transition from or to them is missing, and the real crystal can absorb light below these onsets. r²SCAN+rVV10 misplaces the f levels of Ce, so the transitions from or to them are unreliable.", "A weaker band lies below the main absorption, and the onset at 1 per μm may be either's.", "The remaining notes are on the crystal's structure and ground state.", "The magnetic order is undecided, since the lowest states are too close to rank with confidence. The spins lie 8.2 Å or more apart and hardly couple, so they would be paramagnetic at all but the lowest temperatures."]}, "run_times": {"this_property": ["Our DFT code, HSE06 single point with band energies (16 atoms, 16 k-points, bands at 4 k-points, spin-polarised): 3.1 min on 16 vCPUs (Intel Xeon).", "Our DFT code, r²SCAN+rVV10 single point with independent-particle optics, 2 runs (16 atoms, 128 k-points, spin-polarised): 43 s (1 k-point for the optics, 52 empty bands) and 4.6 min (103 empty bands, k·p interpolation between the k-points) on 16 vCPUs.", "Together these used 2.2 vCPU-hours."]}}